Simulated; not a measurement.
{"formula": "Cs3Rb2Cl3F2", "space_group": "I4/mmm", "property": "relaxed structure and formation energy", "method": {"name": "r²SCAN+rVV10", "program": "dft"}, "notes": ["A learned potential took the relaxation's first steps, and DFT finished it. No distortion of lower symmetry was looked for, except any that an order of spins or orbitals brings, so the crystal may be unstable against one.", "The hull is built from a list of measured and predicted phases of these elements, in the same method. Most of those were relaxed by a learned potential and then loosely by DFT, which in a few left the potential's cell as it was.", "A label such as Cs1 counts that element's sites, in the structure's order.", "The formation energy is relative to bcc Cs, bcc Rb, Cl₂ molecules and F₂ molecules.", "Our list of phases has no other structure of this formula, so none was compared.", "The gap of a halide in r²SCAN+rVV10 is typically 25 to 35% too narrow, by our tests."], "values": {"formation_energy_eV_per_atom": -2.495, "energy_above_hull_meV_per_atom": 76, "cohesive_energy_eV_per_atom": 3.47, "band_gap_eV": 5.08, "gap_is_direct": true, "least_direct_gap_eV": 5.08, "density_g_per_cm3": 3.36, "volume_Å3_per_atom": 35.24, "magnetic_order": "none", "dimensions_of_bonding": 3, "is_polar": false, "nearest_neighbours_Å": {"Rb–F": 2.65, "Cs–F": 2.74, "Cs–Cl": 3.37}, "neighbours": {"Cs1": "6 Cl (4 at 3.56 and 2 at 3.70 Å) [CsCl₆ octahedron]", "Cs2": "1 F at 2.74 Å and 5 Cl (1 at 3.37 and 4 at 3.58 Å) [CsFCl₅ octahedron, angles 85 to 95°]", "Rb": "4 F at 2.65 Å, 4 Rb at 3.56 Å and 4 Cl at 4.11 Å", "Cl1": "6 Cs (2 at 3.37 and 4 at 3.56 Å)", "Cl2": "5 Cs (4 at 3.58 and 1 at 3.70 Å) and 4 Rb at 4.11 Å", "F": "4 Rb at 2.65 Å and 1 Cs at 2.74 Å"}, "lowest_mixture_of_other_formulas": [{"formula": "CsCl", "space_group": "Pm-3m", "share_of_atoms": 0.6, "formation_energy_eV_per_atom": -2.341, "structure_is_from": "the Materials Project"}, {"formula": "RbF", "space_group": "Fm-3m", "share_of_atoms": 0.4, "formation_energy_eV_per_atom": -2.916, "structure_is_from": "the Materials Project"}], "energy_above_that_mixture_meV_per_atom": 76}, "structure": {"cell": {"a": 5.037, "c": 27.771}, "sites": [["Cs", "2a", 0, 0, 0], ["Cs", "4e", 0, 0, 0.3787], ["Rb", "4d", 0, 0.5, 0.25], ["Cl", "2b", 0, 0, 0.5], ["Cl", "4e", 0, 0, 0.1332], ["F", "4e", 0, 0, 0.2802]], "relaxed_in": "r²SCAN+rVV10", "before_relaxation": {"source": "a calculated one from the Alexandria database", "space_group": "I4/mmm", "cell": {"a": 5.152, "c": 28.546}, "sites": [["Cs", "2a", 0, 0, 0], ["Cs", "4e", 0, 0, 0.3803], ["Rb", "4d", 0, 0.5, 0.25], ["Cl", "2b", 0, 0, 0.5], ["Cl", "4e", 0, 0, 0.1288], ["F", "4e", 0, 0, 0.2804]]}}, "notes_on_the_results": {"notes": ["No moments survive from a start with parallel spins.", "The band gap is direct, at Γ."], "on_the_method": {"known_error": "On compounds with a large volume per atom in our tests, it missed measured formation enthalpies by 0.06 eV per atom and volumes by 1.7% on average. Its competing phases and elements may have used any of our builds. Put on one zero, their energies agreed within 0.13 meV per atom in nine of ten, but about one magnetic run in fifty ended in another state."}}, "run_times": {"relaxation_and_ground_state": ["The learned potential PET-MAD, first guess at the structure, which DFT may not use (10 atoms): 9 s on 4 vCPUs (Intel Xeon).", "r²SCAN+rVV10 single point (10 atoms, 25 k-points, spin-polarised): 8 s on 4 vCPUs (Intel Xeon).", "r²SCAN+rVV10 relaxation (10 atoms, 25 k-points, 7 steps): 21 s on 4 vCPUs (Intel Xeon).", "r²SCAN+rVV10 relaxation (10 atoms, 128 k-points, 2 steps): 9 s on 16 vCPUs (Intel Xeon).", "r²SCAN+rVV10 single point with band energies, 2 runs (10 atoms, 25 k-points): 9 s (bands at 11 k-points) and 13 s (bands at 31 k-points) on 4 vCPUs (Intel Xeon).", "Together these used 6.4 vCPU-minutes."]}}